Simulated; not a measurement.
{"formula": "Cs2PaO4", "space_group": "I4/mmm", "property": "altermagnetism and spin splitting", "method": {"name": "r²SCAN", "program": "dft", "known_error": "Its classing of a given order agreed with a second analysis for all 137 antiferromagnets in our tests, so it is as sure as the calculated order and structure."}, "notes": ["These values belong to the calculated collinear order, which may well not be the real one, and another order would have others.", "The values leave out spin–orbit coupling.", "The remaining notes are on the crystal's structure and ground state.", "Few compounds of Pa have been made, so a missing competing phase is likelier than usual.", "Without a U, r²SCAN can turn an insulating oxide or halide with moments into a metal.", "r²SCAN can give a metal moments that are too large, or that the real one lacks, and can choose the wrong order."], "caution": "The crystal's structure or ground state is in some doubt; see the notes after the results.", "structure": {"cell": {"a": 4.481, "c": 14.897}, "sites": [["Cs", "4e", 0, 0, 0.3446], ["Pa", "2a", 0, 0, 0], ["O", "4c", 0, 0.5, 0], ["O", "4e", 0, 0, 0.1345]], "relaxed_in": "r²SCAN", "starting_structure": "a calculated one from the Alexandria database"}, "values": {"is_altermagnet": false, "largest_spin_moment_within_a_sphere_μB": 0.26}, "ground_state": {"method": "r²SCAN", "program": "dft", "energy_above_hull_meV_per_atom": 24, "magnetic_order": "antiferromagnetic", "kind_of_order_is_decided_in_this_method": false}, "notes_on_the_results": {"notes": ["In the calculated order, spins are parallel out to 4.48 Å, and opposed in all of the O2–O2 pairs at 4.68 Å and in none of the O1–O2 pairs at 5.40 Å. An element's sites are numbered as they come in the structure. The real crystal's pattern can be another.", "It isn't an altermagnet, since a translation takes one spin's atoms to the other's, which makes the two spins' bands the same at every k-point. None of the orders that were searched is one.", "The remaining notes are on the crystal's structure and ground state.", "The magnetic order is undecided, since the lowest states are too close to rank with confidence.", "Spin–orbit coupling takes the ground state's density of states at the Fermi level from 0.24 to 0.51 per eV per atom. So large a change may come from a sharp peak, and is then unreliable.", "The moments vanish in a run with spin–orbit coupling, so the magnetic order that is given may exist only without it."]}}